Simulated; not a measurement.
{"formula": "Li2ZnSnSe4", "space_group": "Pc", "property": "Bader charges", "method": {"name": "r²SCAN, with Bader's analysis of the density", "program": "our DFT code", "known_error": "In our tests on over 100 crystals, our DFT code's and VASP's mean charges of an element differed by 0.01 e in the median, and by about 0.3 e at most, in perchlorates, where our DFT code's match a calculation with all the electrons."}, "notes": ["A Bader charge is not an oxidation state: in a salt it's usually smaller, and in an alloy it also counts how the atoms share the space.", "Our own script averages the atoms' charges, and gives any maximum of the density on a bond between two like atoms of a non-metal or metalloid to those atoms.", "The values leave out spin–orbit coupling.", "The remaining notes are on the crystal's structure and ground state.", "The gap in r²SCAN is typically 20 to 30% too narrow, by our tests."], "structure": {"cell": {"a": 6.732, "b": 7.068, "c": 10.738, "beta": 128.78}, "sites": [["Li", "2a", 0, 0.1598, 0], ["Li", "2a", 0.2534, 0.335, 0.755], ["Zn", "2a", 0.7475, 0.3249, 0.2509], ["Sn", "2a", 0.4995, 0.1729, 0.5028], ["Se", "2a", 0.1166, 0.1822, 0.4982], ["Se", "2a", 0.382, 0.3277, 0.2515], ["Se", "2a", 0.6275, 0.1673, 0.0086], ["Se", "2a", 0.8689, 0.3455, 0.7507]], "relaxed_in": "r²SCAN", "starting_structure": "a measured one from the Crystallography Open Database"}, "values": {"mean_charges_e": {"Li": 0.88, "Zn": 0.84, "Sn": 1.32, "Se": -0.98}, "mean_basin_volumes_Å3": {"Li": 3.9, "Zn": 14.9, "Sn": 21.2, "Se": 38.8}}, "ground_state": {"method": "r²SCAN", "program": "our DFT code", "energy_above_hull_meV_per_atom": 0, "magnetic_order": "none"}, "run_times": {"this_property": ["Our DFT code, r²SCAN single point with Bader charges (16 atoms, 96 k-points): 19 s on 16 vCPUs (AMD EPYC)."]}}